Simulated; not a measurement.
{"formula": "ZnGaPS", "space_group": "R3m", "property": "dielectric response", "method": {"name": "r²SCAN perturbation theory, at 0 K", "program": "dft", "known_error": "In our tests against measurements, in r²SCAN, electronic permittivities of main-group and closed-shell compounds were typically 4% too high (65 crystals), and static ones under 20 were 4% off (85, mostly measured at room temperature)."}, "notes": ["The indices and the reflectance, at normal incidence, hold well below the gap and above the vibrations, and the polarisability is by Clausius and Mossotti's relation. A single permittivity is a mean over directions, and the single index and the reflectance follow from the mean electronic permittivity. The principal indices are listed lowest first, and the birefringence is their spread.", "Tensors have x along a and y in the plane of a and b, and a Born tensor is that of the atom at its site's listed position, with a row for each direction of the field.", "The listed frequencies are harmonic, at Γ and transverse, with each degenerate set given once. Stability away from Γ wasn't calculated.", "The static permittivity is for a cell that keeps its shape, so it leaves out any part from a piezoelectric strain.", "The remaining notes are on the crystal's structure and ground state.", "The gap in r²SCAN is typically 20 to 30% too narrow, by our tests."], "caution": "Some of these results are doubtful; see the notes after them.", "values": {"static_permittivity": 10.1, "electronic_permittivity": 7.25, "ionic_permittivity": 2.81, "refractive_index": 2.69, "principal_refractive_indices": [2.652, 2.713, 2.713], "birefringence": 0.061, "reflectance_below_the_gap": 0.21, "electronic_polarisability_Å3_per_formula_unit": 12.9, "static_permittivity_tensor": [[10.1, 0, 0], [0, 10.1, 0], [0, 0, 10.0]], "electronic_permittivity_tensor": [[7.36, 0, 0], [0, 7.36, 0], [0, 0, 7.03]], "born_charges_e": [{"site": "Zn", "mean": 1.93, "tensor": [[1.9, 0, 0], [0, 1.9, 0], [0, 0, 1.99]]}, {"site": "Ga", "mean": 2.3, "tensor": [[2.29, 0, 0], [0, 2.29, 0], [0, 0, 2.33]]}, {"site": "P", "mean": -1.99, "tensor": [[-2.18, 0, 0], [0, -2.18, 0], [0, 0, -1.61]]}, {"site": "S", "mean": -2.24, "tensor": [[-2.01, 0, 0], [0, -2.01, 0], [0, 0, -2.71]]}], "infrared_active_frequencies_cm-1": [78, 213, 258, 308, 361, 375], "permittivity_that_each_adds": [0.01, 0.04, 1.18, 0.92, 0.02, 0.64], "other_optical_frequencies_cm-1": [], "highest_polar_longitudinal_frequency_cm-1": 403}, "structure": {"cell": {"a": 3.834, "c": 18.836}, "sites": [["Zn", "3a", 0, 0, 0], ["Ga", "3a", 0, 0, 0.4972], ["P", "3a", 0, 0, 0.1242], ["S", "3a", 0, 0, 0.6218]], "relaxed_in": "r²SCAN", "starting_structure": "a calculated one from the Materials Project"}, "ground_state": {"method": "r²SCAN", "program": "dft", "energy_above_hull_meV_per_atom": 25, "magnetic_order": "none"}, "notes_on_the_results": {"notes": ["The k-mesh may be coarse for the vibrations. It wasn't refined further, since a small error in their forces would change the static permittivity by under 4%.", "Of the 2.81 that the ions add to the mean permittivity, 1.18 comes from the vibration at 258 cm⁻¹ (kinetic energy 73% S and 26% Zn), 0.92 from that at 308 cm⁻¹ (62% S and 25% Ga) and 0.64 from that at 375 cm⁻¹ (71% P and 29% Ga). The polar vibrations' mean frequency, weighted by what each adds and taken over inverse squares, is 293 cm⁻¹. That leaves out those under 258 cm⁻¹, which together add only 0.05.", "The lowest optical vibration's kinetic energy is 41% Zn, 36% Ga, 13% P and 11% S, and the highest one's 71% P and 29% Ga."]}, "run_times": {"this_property": ["r²SCAN DFPT Γ-point phonons, permittivity and Born charges with their ground state (4 atoms, 196 k-points, further k-points of its own for the field's response): 31 s on 4 vCPUs (AMD EPYC)."]}}